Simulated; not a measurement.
{"formula": "BiMnO4", "space_group": "I4_1/a", "property": "orbital make-up of the electronic states", "method": {"name": "r²SCAN+U (U = 1.7 eV on Mn), with Löwdin's projections of the states", "program": "our DFT code", "known_error": "In our tests on eleven compounds of Cr to Ni, VASP's U, which acts on other orbitals than our DFT code's, gave the d states 1 to 9 points more of the valence edge, in one made the lowest empty state another band's, and moved the d states' centre up by up to 0.4 eV and the anion's p down by up to 0.6 in the five where those were compared, while another choice of orbitals often changes a share by 10 to 60% of itself."}, "notes": ["Our DFT code projects the states on free atoms' orbitals, made orthogonal by Löwdin's method, and our own script averages over energy, so counts and shares are approximate.", "A shell's centre is the mean energy of the middle 80% of its filled states, over all its element's atoms, and its marks are the means around their 10% and 90% points. Its count includes its share of the bonds, so a formally empty shell has one too.", "What a shell has below the lowest energy that is counted, as in the 2s bands of N, O and F, is left out, so its count can be short.", "Energies are from the valence-band top, and states are counted down to −12 eV, or −17 for Bi 6s. A shell may have gaps between its marks, so its centre is a mean and needn't be a level. Weight in a distant band can pull a mark far out, and the centre too.", "The U lowers the filled states of the shell that it acts on and raises the empty ones, so these figures depend on its size.", "The shares of the highest filled and the lowest empty state are means over any states that are degenerate with them. Those within 0.3 eV can differ, since a flatter band nearby can outweigh that state.", "The rest of the states lies in shells that aren't named, such as most elements' outer s, or in no orbital, as between the atoms. Most metals' empty p shells aren't projected on, so their neighbours' counts and shares take in part of that weight.", "These states are calculated without spin–orbit coupling, which would split Bi 6p.", "The remaining notes are on the crystal's structure and ground state.", "In our tests on oxides, the gap in r²SCAN with a U missed measured ones by 0.5 eV on average, and was about as often too wide as too narrow.", "r²SCAN+U can choose the wrong magnetic order, or give one to a crystal that really has none."], "caution": "The crystal's structure or ground state is in some doubt; see the notes after the results.", "values": {"filled_shells": {"Bi 6s": {"electrons_per_atom": 1.8, "centre_eV": -8.7, "lower_mark_eV": -10.3, "upper_mark_eV": -1.6}, "Bi 6p": {"electrons_per_atom": 1.1, "centre_eV": -4.78, "lower_mark_eV": -6.2, "upper_mark_eV": -1.9}, "Mn 3d": {"electrons_per_atom": 4.8, "centre_eV": -4.53, "lower_mark_eV": -6.2, "upper_mark_eV": -1.1}, "O 2p": {"electrons_per_atom": 4.9, "centre_eV": -3.39, "lower_mark_eV": -5.9, "upper_mark_eV": -1.1}}, "shares_within_0.3_eV_of_the_valence_band_top_percent": {"O 2p": 66, "Mn 3d": 22, "Bi 6s": 8, "Bi 6p": 1, "the rest": 2}, "shares_within_0.3_eV_of_the_conduction_band_bottom_percent": {"Mn 3d": 52, "O 2p": 32, "Bi 6p": 8, "Bi 6s": 1, "the rest": 7}, "shares_of_the_highest_filled_state_percent": {"O 2p": 64, "Mn 3d": 23, "Bi 6s": 10, "Bi 6p": 1, "the rest": 2}, "shares_of_the_lowest_empty_state_percent": {"Mn 3d": 54, "O 2p": 29, "Bi 6p": 9, "the rest": 7}}, "structure": {"origin_choice": 2, "cell": {"a": 5.066, "c": 11.721}, "sites": [["Bi", "4a", 0, 0.25, 0.125], ["Mn", "4b", 0, 0.25, 0.625], ["O", "16f", 0.1369, 0.001, 0.2986]], "relaxed_in": "r²SCAN+U (U = 1.7 eV on Mn)", "starting_structure": "a calculated one from the Open Quantum Materials Database"}, "ground_state": {"method": "r²SCAN+U", "program": "our DFT code", "energy_above_hull_meV_per_atom": 188, "magnetic_order": "antiferromagnetic"}, "notes_on_the_results": {"notes": ["The remaining notes are on the crystal's structure and ground state.", "Another structure of this formula, one built by analogy with a form of BiVO₄, in space group I4_1/amd, lies 14 meV per atom below the crystal.", "The electrons with a U may settle in several states, and this is the lowest that a search found in this cell."]}, "run_times": {"this_property": ["Our DFT code, r²SCAN+U single point with density of states (24 atoms, 4×4×4 k-mesh, 648-point k-mesh for the density of states, spin-polarised): 1.8 min on 16 vCPUs (AMD EPYC)."]}}